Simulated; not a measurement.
{"series": "The residual resistivity of silicides with S on sites of Si, about 6 for each 100 of all the crystal's sites", "what_changes": "the host", "about": "These values are gathered from the members' own records, and the series may have further members that aren't given here. A pair of members is compared in the methods that have both. The methods disagree on it if two put it in opposite orders, each by more than any stated margin, and it's otherwise too close to tell if one is within that margin. Signs are counted likewise. A percentage is null where the mean size is within the margin. Agreement between methods doesn't show that they're right.", "quantities": [{"quantity": "the residual resistivity, in µΩ·cm", "methods_and_checks": ["The Kubo–Greenwood formula on plane-wave DFT in VASP, with our own extrapolation from an added scattering rate η to none, in three random supercells of about 200 sites, with their atoms at rest after relaxations by a learned potential and then PBEsol. The cells' scatter leaves a value unsure by several per cent or more, in all the methods alike, so close members' order is unsure. We didn't calculate whether a crystal would hold so much disorder. We compared about 680 of our results with about 3 defects for each 100 sites, in PBEsol, with the dilute limit by another method and program, which they needn't match exactly. In hosts with ample carriers, about 530 defects with no spin gave a median of 0.99 times that limit, with four fifths between 0.78 and 1.22 times, and all between 0.3 and 2.5. Another 70 weak scatterers, whose limit is under 5 µΩ·cm, gave 0.8 to 2.3 times, and 34 that were run with spin 0.2 to 1.9. In semimetals and other hosts with few carriers, 46 gave 0.1 to 3.3 times. That leaves out the cases that we call unresolved and ten whose guests lay in another place, and no larger amount was compared. The functionals share these errors, so their spread is no bound on them. This method narrowly passed its lab check on crystals. r²SCAN (or PBEsol, for three with moments) was off by a factor of 1.32 on average, where our limit for passing is 1.35, against the measured residual resistivities of 21 crystals with 2 to 26% of vacancies or solutes. It gave 0.6 to 1.3 times the measured value, but 3.5 times for one nitride whose perfect crystal is unstable. It put in the right order all ten pairs that differ only in amount, and whose measured values differ by over 20%. None had interstitials or exchanged atoms, and none was of NiAl, TiN, Ru, Mo, Rh or Ir."], "members": [{"member": "NiSi (MnP type), with 6.2 for each 100 of all its sites, which is 12% of its Si sites", "r²SCAN": 75.1, "PBEsol": 71.6, "LDA": 70.9}, {"member": "TiSi2 (C54), with 6.2 for each 100 of all its sites, which is 9% of its Si sites", "note": "In r²SCAN, PBEsol and LDA the cells differ so much that the value is over 15% unsure. In r²SCAN, PBEsol and LDA a higher range of η moves the value by over 20%.", "r²SCAN": 40.8, "PBEsol": 40.6, "LDA": 40.8}], "agreement": {"margin": 2.0, "all methods": {"on_each_member's_sign": {"agree": 2, "disagree": 0}, "on_each_pair's_order": {"agree": 1, "disagree": 0}}, "PBEsol against r²SCAN": {"on_each_member's_sign": {"agree": 2, "disagree": 0}, "on_each_pair's_order": {"agree": 1, "disagree": 0}, "mean_difference": -1.85, "mean_absolute_difference_as_percent_of_the_mean_size": 3.2, "mean_absolute_difference_in_changes_between_members_as_percent_of_their_mean_size": 9.6}, "LDA against r²SCAN": {"on_each_member's_sign": {"agree": 2, "disagree": 0}, "on_each_pair's_order": {"agree": 1, "disagree": 0}, "mean_difference": -2.1, "mean_absolute_difference_as_percent_of_the_mean_size": 3.6, "mean_absolute_difference_in_changes_between_members_as_percent_of_their_mean_size": 12.2}}}]}